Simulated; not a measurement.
{"formula": "Cu3Ta7O19", "space_group": "P6_3/m", "property": "vacancy", "of": {"defect": "Cu vacancy", "charge": 0}, "method": {"name": "r²SCAN supercell, relaxed in a fixed cell", "program": "dft", "known_error": "In 25 pure metals the vacancy's energy was 0.3 eV from the measured one on average and up to 1.1 eV off, and five vacancies other than O's in compounds with a gap were 0.2 to 1.1 eV too low; no alloy or metallic compound was checked, and of magnetic compounds only two oxides, whose O vacancies were 0.3 and 0.9 eV too high."}, "notes": ["It is in a supercell of 174 atoms that repeats every 10.8 Å.", "Only the neutral defect was calculated, though in a crystal with a gap a charged one may cost less.", "The values leave out spin–orbit coupling.", "The remaining notes are on the crystal's structure and ground state.", "r²SCAN binds monovalent Cu in oxides too weakly against divalent Cu and the metal, by about 0.1 eV for each Cu atom in our test against measurement. So it makes Cu₂O unstable against CuO and Cu, though the real one is stable.", "r²SCAN puts Cu's and Ag's filled d levels too high, so such a compound's gap is typically 0.8 to 1.5 eV too narrow, and can close."], "caution": "Some of these results are doubtful; see the notes after them.", "structure": {"cell": {"a": 6.229, "c": 20.213}, "sites": [["Cu", "6g", 0.5, 0, 0], ["Ta", "2b", 0, 0, 0], ["Ta", "12i", 0.0295, 0.3354, 0.1566], ["O", "4e", 0, 0, 0.1623], ["O", "4f", "1/3", "2/3", 0.1376], ["O", "6h", 0.0749, 0.362, 0.25], ["O", "12i", 0.029, 0.2773, 0.0563], ["O", "12i", 0.0855, 0.4196, 0.6543]], "relaxed_in": "r²SCAN", "starting_structure": "a calculated one from the Materials Project"}, "values": {"formation_energy_with_its_atom_put_in_its_element_eV": -0.15, "the_same_with_no_atom_moved_eV": 0.47, "element_as": "fcc Cu (space group Fm-3m)", "change_of_net_moment_muB": 1.0}, "ground_state": {"method": "r²SCAN", "program": "dft", "energy_above_hull_meV_per_atom": 20, "magnetic_order": "none"}, "notes_on_the_results": {"notes": ["Since its energy is below zero, the perfect crystal would give up some Cu to the element.", "Relaxing moves the nearest atoms: 2 O by 0.08 Å outwards.", "The crystal's gap in r²SCAN is 1.40 eV, and the vacancy leaves 1.0 holes in the valence band or near it. Electrons or holes crowd the band of so small a cell, and an estimate of that, 0.11 eV, has been taken off the energy. Even so, the vacancy's energy can lie 0.5 eV from a lone one's.", "Many real oxides, nitrides and halides trap a hole on one or two anions beside a cation's vacancy, and a functional without exact exchange tends to spread it. So such a vacancy's empty levels may lie much deeper in the gap, and nothing here shows that it is a shallow acceptor.", "The vacancy is set against the supercell relaxed without it, which lies 0.15 eV under the undistorted crystal. A learned potential (PET-OMat) gave DFT its first guess. It finds the crystal itself ready to distort, as DFT does, so it didn't look for other minima, and one may be lower."]}, "run_times": {"this_property": ["Choice of a supercell: 2 s on 16 vCPUs (AMD EPYC).", "The learned potential PET-OMat, relaxations of a supercell with a vacancy (173 atoms, 1 defect position): 4.8 min on 16 vCPUs (AMD EPYC).", "r²SCAN relaxation in a fixed cell, 3 runs (4 k-points): from 44 s (174 atoms, 6 steps) to 93 s (173 atoms, spin-polarised, 4 steps) on 16 vCPUs (AMD EPYC), summing to 3.2 min.", "r²SCAN single point, 5 runs: from 76 s (173 atoms, 4 k-points, spin-polarised) to 3.7 min (173 atoms, 18 k-points, spin-polarised) on 16 vCPUs, summing to 12 min.", "r²SCAN single point (58 atoms, 12 k-points): 21 s on 4 vCPUs (Intel Xeon 6975P-C).", "r²SCAN single point (58 atoms, 54 k-points): 21 s on 16 vCPUs (AMD EPYC).", "Together these used 5.4 vCPU-hours.", "Its runs, timed or not, include those on the perfect crystal, but not any shared ones behind its element's energy."]}}